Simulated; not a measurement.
{"formula": "CuAu2Zn", "space_group": "P4/mmm", "property": "optical response and colour of a metal", "method": {"name": "r²SCAN", "program": "dft", "known_error": "In our tests on 21 metals, its reflectance near 633 nm missed the measured one by 4 percentage points in the median, but by 19 to 28 in copper, TiN and AuAl₂, and in an earlier test by 38 in VN."}, "notes": ["The spectrum is that of independent particles, without local fields or spin–orbit coupling. The free electrons' damping isn't calculated, but taken as 0.1 eV. The transitions between bands are smeared by 0.1 eV, and their lifetimes, which would smooth peaks and dips, are left out.", "A reflectance is a flat surface's at normal incidence, and the colour is that of its mirror reflection in daylight. They and ε are means over polarisations. The film is free-standing and has that mean ε, and the sunlight is AM1.5G. The sphere is far smaller than the wavelength, and a value for a range is a mean over photon energy. The dip is the lowest clear local minimum from 390 to 750 nm, and its place is only rough.", "r²SCAN puts the filled d bands of Cu and Au too high, so any transitions from them begin too low, in a true metal by some tenths of an eV.", "The lowest plasmon is taken as the first energy at which ε₁ rises through zero with an ε₂ under 2, or under 5 if that zero is sharp."], "caution": "The crystal's structure or ground state is in some doubt; see the notes after the results.", "values": {"unscreened_plasma_energy_of_free_electrons_eV": 9.0, "polarisation_of_plasmon_and_onset": "none, as they are those of the mean ε", "lowest_plasmon_eV": null, "interband_onset_eV": null, "reflectance_percent": {"450 nm": 51, "550 nm": 75, "633 nm": 91, "650 nm": 92}, "permittivity_at_633_nm": {"ε1": -15, "ε2": 2.9}, "dip_in_reflectance": {"wavelength_nm": 420, "reflectance_percent": 48}, "interband_ε2": {"0.5 eV": 48, "0.75 eV": 21, "1 eV": 7.6, "1.25 eV": 3.6, "1.5 eV": 2.2, "2 eV": 2.0, "3 eV": 7.8, "5 eV": 4.9}, "plasmonic_quality_−ε1/ε2_at_633_nm": 5.2, "colour_CIELAB": {"L*": 89, "a*": 6, "b*": 21, "C*": 22}, "sunlight_absorbed_by_an_opaque_piece_percent": 16, "daylight_through_a_10_nm_film_percent": 52, "width_of_hyperbolic_range_eV": 0.0, "absorption_of_a_small_sphere_in_water_um2_per_um3": {"400 to 700 nm": 28, "700 to 1350 nm": 0.64}, "mean_interband_ε2_from_800_to_2500_nm": 13}, "structure": {"cell": {"a": 3.157, "c": 6.034}, "sites": [["Cu", "1a", 0, 0, 0], ["Au", "2h", 0.5, 0.5, 0.2465], ["Zn", "1b", 0, 0, 0.5]], "relaxed_in": "r²SCAN", "starting_structure": "a calculated one from the Open Quantum Materials Database"}, "ground_state": {"method": "r²SCAN", "program": "dft", "energy_above_hull_meV_per_atom": 8, "magnetic_order": "none"}, "notes_on_the_results": {"notes": ["The free electrons' plasma energy is 9.00 eV (9.0 across c and 9.1 along c). The mean ε₁ first rises through zero at 7.17 eV, but with an ε₂ of 3.5 that is too damped to count as a plasmon. With such a loss a zero counts only if its width is under a fifth of its energy, and this one's width is more than that energy. The mean ε has no plasmon up to 22 eV.", "Up to 8 eV, the mean ε₂ of the transitions between bands has a local peak of 8.3 at 3.2 eV. It is already over 1 at 0.3 eV, the lowest energy that is looked at, so no onset is given.", "At 633 nm, depending on the polarisation, it reflects 89% across c and 95% along c, a contrast of 6 points.", "The absorption of a small sphere of it in water has no strong, clear peak between 0.5 and 5 eV, but rises to 80 μm² per μm³ by 5 eV. The sphere's plasmon needs ε₁ near −3.5 and a small ε₂.", "From 7.09 eV to 7.21 eV, ε₁ is negative for one polarisation and positive for another. But to count as hyperbolic it has to be larger in size than ε₂ in both, and no such range is 0.05 eV wide. Within that stretch it comes nearest at 7.15 eV, where ε is −0.05 + 3.5i across c and 0.06 + 3.5i along c.", "The remaining notes are on the crystal's structure and ground state.", "The crystal's relaxation moved far from the starting structure.", "The crystal lies 8 meV per atom above another structure of this formula, one from the Materials Project in space group Fm-3m."]}, "run_times": {"this_property": ["r²SCAN single point with independent-particle optics (4 atoms, 968 k-points, 484-point k-mesh for the optics, 56 bands, k·p interpolation between the k-points): 49 s on 4 vCPUs (Intel Xeon)."]}}